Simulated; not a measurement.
{"formula": "Ta2IrAu", "space_group": "P4/mmm", "property": "Mössbauer parameters", "of": {"nucleus": "197Au"}, "method": {"name": "r²SCAN", "program": "dft", "known_error": "Those of linear gold(I) were 11 to 38% too small, and those of square-planar gold(III) up to 1.9 mm/s off, most of all where the measured one is near zero."}, "notes": ["Spin–orbit coupling is left out, which can move the gradients at and beside Ta, Ir and Au. In our tests it moved some heavy elements' by next to nothing, and Bi's in Bi₂Se₃ by over half.", "The line was fitted to shifts from −1.47 to +2.45 mm/s, so one outside that range may be further off."], "values": {"sites": {"Au": {"isomer_shift_mm_per_s": null, "quadrupole_splitting_mm_per_s": -2.6, "Vzz_1e21_V_per_m2": -24.5, "asymmetry": 0, "Vzz_axis": "along c"}}}, "structure": {"cell": {"a": 2.849, "c": 8.156}, "sites": [["Ta", "2g", 0, 0, 0.2347], ["Ir", "1c", 0.5, 0.5, 0], ["Au", "1d", 0.5, 0.5, 0.5]], "relaxed_in": "r²SCAN", "starting_structure": "a calculated one from the Alexandria database"}, "ground_state": {"method": "r²SCAN", "program": "dft", "energy_above_hull_meV_per_atom": 69, "magnetic_order": "none"}, "notes_on_the_results": {"notes": ["The parameters are for atoms at rest. Velocities are for the γ ray of 77.3 keV. The splitting has the sign of eQVzz, for the ground level's tabulated quadrupole moment Q of +547 mb (Stone, IAEA, INDC(NDS)-0833, 2021).", "At Au the isomer shift comes out as +3.60 mm/s.", "By Löwdin's projections in the DFT code, Au's d orbitals hold 9.52 electrons, and dxy + dx²−y² − (dxz + dyz)/2 − dz² is +0.06, with z along the axis of Vzz. These counts move charge from anions to cations, so they compare only between sites with like neighbours, and to about 0.03 electron. A positive imbalance makes Vzz more positive, but uneven p orbitals, which aren't counted, often outweigh it.", "The isomer shift is against a source in Pt, from the density at the nucleus by a straight line that is fitted to the measured shifts of 12 sites. It misses those by nearly a fifth of their range, so the shift isn't given as a value."]}, "run_times": {"this_property": ["r²SCAN single point with electric field gradients (4 atoms, 15,138 k-points): 83 s on 4 vCPUs (Intel Xeon).", "r²SCAN single point with electric field gradients on a coarser k-mesh as a check (4 atoms, 5,600 k-points): 44 s on 4 vCPUs (Intel Xeon).", "r²SCAN single point (4 atoms, 3,240 k-points): 11 s on 4 vCPUs (AMD EPYC).", "Together these used 9.2 vCPU-minutes."]}}